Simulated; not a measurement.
{"formula": "GaAs", "space_group": "F-43m", "property": "point defect", "of": {"defect": "Pd on Ga's site"}, "method": {"name": "r²SCAN supercell at one k-point, searched from several starting structures in PBEsol, corrected for its size, and set against HSE06's band edges, with the energies of the states that are stable or nearly so from a larger supercell of 128 atoms", "program": "VASP 6.6.1, with our DFT code for the band edges and the permittivity, and pydefect 0.10.1 for the correction", "known_error": "Twenty-nine levels of Ti to Cu, nearly all in tetrahedral semiconductors, were 0.2 eV from measured ones on average, but both in gaps of over 3.5 eV were 0.8 too high, and localised holes were up to 0.8 eV too deep; formation energies were 0.5 eV off for Schottky and Frenkel pairs, nearly all in halides, and a like calculation of neutral oxygen vacancies was 0.8 eV off; those tests had no larger supercell and no 4d or 5d guest."}, "notes": ["Each charge's spin was chosen at a k-point that splits degenerate levels, and in PBEsol unless another came close there, so a higher one may be the true one. Only the nearest neighbours are listed, so longer bonds may be left out."], "structure": {"cell": {"a": 5.666}, "sites": [["Ga", "4a", 0, 0, 0], ["As", "4c", 0.25, 0.25, 0.25]], "relaxed_in": "r²SCAN", "starting_structure": "a measured one from the Crystallography Open Database"}, "values": {"host_band_gap_eV": 1.35, "stable_charges": null, "transition_levels": [{"charges": "0/-1", "above_valence_band_eV": null, "below_conduction_band_eV": null}, {"charges": "-1/-2", "above_valence_band_eV": 1.07, "below_conduction_band_eV": 0.28}], "formation_energy_with_fermi_level_at_valence_band_top_eV": {"0": null, "-1": 2.53, "-2": 3.6, "-3": 5.36}, "formation_energy_with_fermi_level_in_mid_gap_eV": null, "growth_for_these_energies": {"favours_the_defect": "most", "chemical_potentials_from_elements_at_0_K_eV": {"Pd": -0.62, "Ga": -0.7}, "in_equilibrium_with": ["solid PdAs₂ from the Materials Project", "solid Pd₂Ga from the Materials Project"]}, "unpaired_electrons": {"0": 1, "-1": null, "-2": 1}}, "ground_state": {"method": "r²SCAN", "program": "our DFT code", "energy_above_hull_meV_per_atom": 0, "magnetic_order": "none"}, "notes_on_the_results": {"notes": ["Charges from +1 to −3 were calculated, in a supercell of 54 atoms whose images lie 12.0 Å apart. There, at one mean-value k-point, away from Γ, VASP relaxed 16 defect structures with PBEsol, and then, with r²SCAN, the best at each charge that the defect held. A relaxation stops, often at its first step in the second functional, once it is predicted to gain under 4 meV more in the first or 8 meV in the second, and that gain is counted. One that runs out of steps may have up to 50 meV left. The size correction (after Kumagai and Oba) uses a static permittivity of 13.6.", "Aligned by the mean electrostatic potential, HSE06's valence-band top lies 0.16 eV below r²SCAN's, and its conduction-band bottom 0.25 eV above r²SCAN's, whose gap is 0.94 eV with the supercell's settings. Unless it is said below, a deep level stays put while those edges move, so its depth changes by that edge's shift.", "With r²SCAN, VASP also relaxed the states that are stable or nearly so in a larger supercell, of 128 atoms whose images lie 16.0 Å apart, and corrected them likewise. That changed their energies by +0.06 eV at +1, +0.15 eV at 0, +0.15 eV at −1 and +0.05 eV at −2. The results include those changes, while the structures, the relaxation that follows a capture and the energy of any state that wasn't run there are the first cell's. Counting from the valence-band top, the first cell alone gave (0/−1) at 0.67 eV; (−1/−2) at 1.17 eV. Not all of that is settled. A still larger cell might move (−1/−2) and the formation energy by up to as much again, either way.", "Not every state passed its checks in the larger supercell: at a charge of 0, not every run there finished and came to rest (in the form with the hole trapped). So that cell gives no settled energy at a charge of 0. Any figure for a trapped hole that failed has the first cell's binding, and is only rough. That leaves the list of stable charges, the formation energy in mid-gap and the level (0/−1) unsettled.", "At the level (0/−1) the hole is localised on a single Pd (one with 4 As neighbours), though it is at the point of spreading. Its energy is taken from the orbital that it empties, in the distorted cell with that orbital filled, since r²SCAN would spread it out, and moves with the valence-band top from r²SCAN to HSE06. In our tests holes that spread this far over their neighbours came out 0.2 to 0.3 eV too deep in a cell of the usual size. It isn't clear whether one of its orbitals shifts with a band edge from r²SCAN to HSE06, which leaves its donor level unsettled.", "At a charge of −1, it has 4 As at 2.40 to 2.43 Å, where Ga had 4 As at 2.45 Å. At a charge of −2, with one unpaired electron and 47% of the atoms' spin on one Pd, it has 4 As at 2.41 Å, where Ga had 4 As at 2.45 Å. At a charge of 0 the defect has the localised hole. 42% of its orbital is on one Pd, with 14% in all on two As nearby. The Pd's 4 bonds to As, of 2.40 to 2.43 Å, lengthen by between 0.00 and 0.03 Å.", "The following capture's numbers are only for information, and aren't settled, since the energy of one of its two charges isn't. At a charge of 0 the defect can capture an electron from the conduction-band bottom, which frees 0.68 eV. The atoms then move, by 2.5 amu^½ Å in mass-weighted distance, and give 0.15 eV to phonons, so the emission peaks at 0.53 eV. By the forces that set off that motion, the phonons' mean energy is 22 meV, and so the Huang–Rhys factor is 7.1. That makes the band 0.14 eV wide at half its height in the cold, and 0.22 eV at 300 K. The two states' parabolas cross 0.46 eV up, which is the classical barrier to capture without light. Any error in HSE06's gap passes into these energies.", "Where Pd has a partly filled d or f shell, its levels are less sure, since r²SCAN misplaces such a shell. The spin isn't settled, since in the first supercell, with two unpaired electrons the charge of −1 lies only about 0.06 eV higher than with none. That near the conduction-band bottom, and at so high a charge, (−1/−2) may not lie in the gap at all, given the error of the correction for the cell's size. Not every starting structure settled in the search for a distortion that traps a hole at a charge of −1, so a lower state at a charge of 0 may have been missed.", "This method gives each carrier all of its band edge's move from r²SCAN to HSE06, or none of it, though a carrier may really take a part. Carriers that several atoms near the defect share, or that spread widely only in the larger supercell, are given none, which may leave the calculated state too low at a charge of +1 and −1. Carriers in a wide orbital are given all of it, which raises the calculated state by 0.3 eV at a charge of +1, and may be too much. So the energy at a charge of +1 turns on that, and isn't settled. That leaves the list of stable charges unsettled.", "These numbers aren't settled, and are only for information. The charges that came out stable are 0, −1 and −2. With the Fermi level at the valence-band top, the formation energy came out at 1.88 eV at a charge of +1 and 1.86 eV at 0. A localised carrier's energy is from an orbital of the distorted cell without it, and moves with its band edge from r²SCAN to HSE06. Counted from the valence-band top, the runs put the level (0/−1) at 0.67 eV. In mid-gap the formation energy came out at 1.85 eV.", "The remaining notes are on the crystal's structure and ground state.", "At its size, the gap in r²SCAN is typically 20 to 40% too narrow, by our tests, and can be under half the real one."]}, "run_times": {"this_property": ["Our DFT code, r²SCAN single point (2 atoms, 6×6×6 k-mesh): 3 s on 4 vCPUs (AMD EPYC).", "Our DFT code, HSE06 single point with band energies (2 atoms, 7×7×7 k-mesh, bands at 1 k-point): 8 s on 16 vCPUs (AMD EPYC).", "Our DFT code, r²SCAN single point with band energies (2 atoms, 7×7×7 k-mesh, bands at 4 k-points): 4 s on 4 vCPUs (AMD EPYC).", "Our DFT code, r²SCAN DFPT Γ-point phonons, permittivity and Born charges with their ground state (2 atoms, 8×8×8 k-mesh, further k-points of its own for the field's response): 16 s on 4 vCPUs (Intel Xeon).", "pydefect, finite-size charge corrections, 25 runs: 2 to 4 s each on 4 vCPUs, summing to 54 s.", "Its runs, timed or not, include those on the perfect crystal, and any on an element, but not those behind its hull of competing phases."]}}